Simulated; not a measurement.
{"formula": "Ti3NiIr2In2Ga", "space_group": "Amm2", "property": "optical response and colour of a metal", "method": {"name": "r²SCAN", "program": "dft", "known_error": "In our tests on 21 metals, its reflectance near 633 nm missed the measured one by 4 percentage points in the median, but by 19 to 28 in copper, TiN and AuAl₂, and in an earlier test by 38 in VN."}, "notes": ["The spectrum is that of independent particles, without local fields or spin–orbit coupling. The free electrons' damping isn't calculated, but taken as 0.1 eV. The transitions between bands are smeared by 0.1 eV, and their lifetimes, which would smooth peaks and dips, are left out.", "A reflectance is a flat surface's at normal incidence, and the colour is that of its mirror reflection in daylight. They and ε are means over polarisations. The film is free-standing and has that mean ε, and the sunlight is AM1.5G. The sphere is far smaller than the wavelength, and a value for a range is a mean over photon energy.", "The lowest plasmon is taken as the first energy at which ε₁ rises through zero with an ε₂ under 2, or under 5 if that zero is sharp. The strongest peak of energy loss can lie far higher. Over 8 eV ε₁ often grazes zero, so the plasmon can be many eV wide, and another zero could have counted. Its energy hasn't been tested against measurement."], "structure": {"cell": {"a": 3.057, "b": 12.639, "c": 7.386}, "sites": [["Ti", "2a", 0, 0, 0], ["Ti", "4d", 0, 0.1912, 0.389], ["Ni", "2a", 0, 0, 0.5569], ["Ir", "4e", 0.5, 0.1652, 0.0962], ["In", "4e", 0.5, 0.1304, 0.7256], ["Ga", "2b", 0.5, 0, 0.3132]], "relaxed_in": "r²SCAN", "starting_structure": "a calculated one from the Open Quantum Materials Database"}, "values": {"unscreened_plasma_energy_of_free_electrons_eV": 1.49, "least_unscreened_plasma_energy_over_polarisations_eV": 1.0, "polarisation_of_plasmon_and_onset": "along a", "lowest_plasmon_eV": 13.64, "interband_onset_eV": null, "reflectance_percent": {"450 nm": 53, "550 nm": 54, "633 nm": 56, "650 nm": 57}, "permittivity_at_633_nm": {"ε1": 5.6, "ε2": 27}, "interband_ε2": {"0.5 eV": 6.8, "0.75 eV": 16, "1 eV": 38, "1.25 eV": 43, "1.5 eV": 40, "2 eV": 27, "3 eV": 20, "5 eV": 10}, "colour_CIELAB": {"L*": 79, "a*": 1, "b*": 1, "C*": 1}, "sunlight_absorbed_by_an_opaque_piece_percent": 43, "daylight_through_a_10_nm_film_percent": 17, "width_of_hyperbolic_range_eV": 0.0, "absorption_of_a_small_sphere_in_water_um2_per_um3": {"400 to 700 nm": 10, "700 to 1350 nm": 2.6}, "mean_interband_ε2_from_800_to_2500_nm": 30}, "ground_state": {"method": "r²SCAN", "program": "dft", "energy_above_hull_meV_per_atom": 16, "magnetic_order": "none"}, "notes_on_the_results": {"notes": ["The free electrons' plasma energy is 1.49 eV (2.1 along a, 1.0 along b and 1.1 along c). The plasmon is given for light polarised along a, where the crystal conducts best. That polarisation's ε₁ first rises through zero at 0.31 eV, but with an ε₂ of 15 that is too damped to count as a plasmon. The lowest zero that is sharp, or has little loss, is the plasmon at 13.64 eV.", "Up to 8 eV, the mean ε₂ of the transitions between bands has a local peak of 46 at 1.2 eV. For light polarised along a, the ε₂ of the transitions between bands is already over 1 at 0.3 eV, the lowest energy that is looked at, so no onset is given. A clear window, in which it stays under 1 just above the plasmon, is looked for only where the plasmon lies under 5 eV.", "At 633 nm, depending on the polarisation, it reflects 55% along a, 57% along b and 56% along c, a contrast of 2 points.", "The absorption of a small sphere of it in water has no strong, clear peak between 0.5 and 5 eV, but rises to 53 μm² per μm³ by 5 eV. The sphere's plasmon needs ε₁ near −3.5 and a small ε₂.", "From 3.17 eV to 3.95 eV, ε₁ is negative for one polarisation and positive for another, and that is the widest of several such stretches. But to count as hyperbolic it has to be larger in size than ε₂ in both, and no such range is 0.05 eV wide. Within that stretch it comes nearest at 3.60 eV, where ε is −5.7 + 17i along a, 2.2 + 15i along b and 1.6 + 17i along c."]}, "run_times": {"this_property": ["r²SCAN single point with independent-particle optics (9 atoms, 420 k-points, 210-point k-mesh for the optics, 138 bands, k·p interpolation between the k-points): 2.8 min on 4 vCPUs (AMD EPYC)."]}}